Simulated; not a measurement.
{"formula": "Sc4GeSe3", "space_group": "I4/mmm", "property": "relaxed structure and formation energy", "method": {"name": "r²SCAN", "program": "dft", "known_error": "On compounds other than oxides and halides in our tests, it missed measured formation enthalpies by 0.06 eV per atom and volumes by 1.6% on average. Its competing phases and elements may have used any of our builds. Put on one zero, their energies agreed within 0.13 meV per atom in nine of ten, but about one magnetic run in fifty ended in another state."}, "notes": ["A learned potential took the relaxation's first steps, and DFT finished it. No distortion of lower symmetry was looked for, except any that an order of spins or orbitals brings, so the crystal may be unstable against one.", "The hull is built from a list of measured and predicted phases of these elements, in the same method. Most of those were relaxed by a learned potential and then loosely by DFT, which in a few left the potential's cell as it was.", "In our tests the cohesive energies of 22 transition metals missed by 0.4 eV per atom on average, and a compound carries its elements' errors in proportion.", "The states at the Fermi level are averaged over about 0.1 eV.", "A label such as Sc1 counts that element's sites, in the structure's order.", "The formation energy is relative to hcp Sc (ferromagnetic in r²SCAN, unlike the real metal; the moments lower that metal by about 40 meV per Sc atom), diamond Ge and trigonal Se.", "Our list of phases has no other structure of this formula, so none was compared."], "values": {"formation_energy_eV_per_atom": -1.664, "energy_above_hull_meV_per_atom": 0, "cohesive_energy_eV_per_atom": 5.11, "band_gap_eV": 0.0, "states_at_fermi_level_per_eV_per_atom": 0.41, "unenhanced_sommerfeld_coefficient_mJ_per_K2_per_mol_of_atoms": 0.98, "density_g_per_cm3": 4.95, "volume_Å3_per_atom": 20.54, "magnetic_order": "none", "dimensions_of_bonding": 3, "is_polar": false, "nearest_neighbours_Å": {"Sc–Ge": 2.64, "Sc–Se": 2.73}, "neighbours": {"Sc1": "2 Ge at 2.73 Å and 4 Se (2 at 2.73 and 2 at 2.75 Å)", "Sc2": "1 Ge at 2.64 Å and 5 Se (4 at 2.73 and 1 at 2.86 Å)", "Ge": "6 Sc (2 at 2.64 and 4 at 2.73 Å) [octahedron]", "Se1": "6 Sc (4 at 2.73 and 2 at 2.86 Å)", "Se2": "6 Sc (4 at 2.73 and 2 at 2.75 Å)"}, "shortest_distances_of_other_pairs_Å": {"Sc–Sc": 3.8}, "lowest_mixture_of_other_formulas": [{"formula": "Sc6GeSe5", "space_group": "C2/m", "share_of_atoms": 0.5, "formation_energy_eV_per_atom": -1.72, "structure_is_from": "Alexandria"}, {"formula": "Sc3GeSe2", "space_group": "Immm", "share_of_atoms": 0.5, "formation_energy_eV_per_atom": -1.603, "structure_is_from": "OQMD"}], "energy_above_that_mixture_meV_per_atom": -2}, "structure": {"cell": {"a": 5.463, "c": 11.009}, "sites": [["Sc", "4c", 0, 0.5, 0], ["Sc", "4e", 0, 0, 0.2401], ["Ge", "2a", 0, 0, 0], ["Se", "2b", 0, 0, 0.5], ["Se", "4d", 0, 0.5, 0.25]], "relaxed_in": "r²SCAN", "before_relaxation": {"source": "a calculated one from the Alexandria database", "space_group": "I4/mmm", "cell": {"a": 5.481, "c": 11.022}, "sites": [["Sc", "4c", 0, 0.5, 0], ["Sc", "4e", 0, 0, 0.2417], ["Ge", "2a", 0, 0, 0], ["Se", "2b", 0, 0, 0.5], ["Se", "4d", 0, 0.5, 0.25]]}}, "notes_on_the_results": {"notes": ["Through its 4 Se, Sc1 shares edges with 4 Sc, and corners with 12 Sc (Sc–Se–Sc 88 to 180°). Through its 5 Se, Sc2 shares edges with 8 Sc, and corners with 9 Sc (Sc–Se–Sc 88 to 180°). That count leaves out Ge.", "The relaxed crystal is itself among the listed phases, one from Alexandria.", "No lower state came from starting with parallel or opposed spins."]}, "run_times": {"relaxation_and_ground_state": ["The learned potential PET-MAD, first guess at the structure, which DFT may not use (8 atoms): 10 s on 4 vCPUs (Intel Xeon).", "r²SCAN single point, 10 runs: from 7 s (8 atoms, 256 k-points, light settings) to 20 s (16 atoms, 100 k-points, spin-polarised, light settings) on 4 vCPUs (AMD EPYC), summing to 2.0 min.", "r²SCAN single point, 2 runs (16 atoms, 128 k-points, spin-polarised, light settings): 12 to 14 s each on 16 vCPUs (AMD EPYC).", "r²SCAN relaxation (8 atoms, 245 k-points, 5 steps): 17 s on 4 vCPUs (AMD EPYC).", "r²SCAN relaxation (8 atoms, 600 k-points, 4 steps): 10 s on 16 vCPUs (AMD EPYC).", "r²SCAN single point with band energies (8 atoms, 245 k-points, bands at 153 k-points): 23 s on 4 vCPUs (AMD EPYC).", "Together these used 21 vCPU-minutes."]}}